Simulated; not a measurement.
{"material": "amorphous Ta₇₇Y₂₃ oxide", "family": "amorphous high-κ oxides", "design": {"base": "Ta", "second": "Y", "second_percent": 23, "third": null, "third_percent": 0, "fourth": null, "fourth_percent": 0, "nitrogen": 0}, "nominal_atomic_percent": {"O": 69.42, "Ta": 23.55, "Y": 7.03}, "method": "One cell of this glass, which learned potentials quenched from the melt and DFT then relaxed. One cell's values scatter about the glass's. Springs kept the hot anions from pairing. So fast a quench leaves more disorder than a real glass has, and the composition may really crystallise or unmix. VASP then calculated the cells in r²SCAN+rVV10 at one k-point, without spin. A learned potential proposes how the ions follow a strain or a field, and directions in which it slides are pinned. That can leave one cell's modulus a fifth too high. The moduli are Voigt's averages, an upper bound. Neighbours are counted within 1.32 times the cation's usual distance to its three nearest anions, and their means are over the cations. The mean bond length averages each kind of bond's median. The formation energy is from the elements' crystals and molecules, with no correction. The electrons' responses are plain r²SCAN's. The spectrum is of independent electrons on a finer mesh, with the empty bands raised by HSE06's shift. Tauc's line is fitted where α is 30,000 to 200,000 per cm, and no gap is given where it ends well below the cells' lowest transitions. The index is at 633 nm, from ε∞ in a finite field, with that spectrum's dispersion.", "check_against_measurements": {"summary": "Against measurements on dense films and bulk glasses of oxides and oxynitrides, this method's mean error, and its root-mean-square error in a change, were: density 1% low and 5% (45 cases); Young's modulus 18% low and 21% (29 cases); index 1% high and 3% (34 cases); dielectric constant κ 3% low and 37% (76 cases); Tauc gap 13% low and 23% (31 cases, and 1 with no value). Over amorphous materials of all sorts, they were 1% high and 2% for 50 bond lengths, and 1% high and 13% for 53 coordination numbers. No formation energy or thermal conductivity was compared.", "properties": {"density": {"bar": "met", "least_change_taken_as_resolved": "12%"}, "Young's modulus": {"bar": "missed, with an error in a change of 21% (23% among films), against a bar of 11% and 64% for predicting no change", "least_change_taken_as_resolved": "26%"}, "refractive index": {"bar": "missed, with an error in a change of 4.1% among films, against a bar of 3.5% and 19% for predicting no change", "least_change_taken_as_resolved": "7%"}, "dielectric constant κ": {"bar": "missed, with an error in a change of 37% (45% among films), against a bar of 15% and 90% for predicting no change", "least_change_taken_as_resolved": "57%"}, "Tauc gap": {"bar": "missed, with an error in a change of 23%, against a bar of 9% and 39% for predicting no change", "least_change_taken_as_resolved": "26%"}, "mean bond length": {"bar": "missed, with an error in a change of 2.7% among films, against a bar of 2% and 22% for predicting no change", "least_change_taken_as_resolved": "4%"}, "mean coordination number": {"bar": "missed, with an error in a change of 13% (15% among films), against a bar of 10% and 69% for predicting no change", "least_change_taken_as_resolved": "17%"}}}, "atoms_in_the_cell": {"O": 68, "Ta": 23, "Y": 7}, "density_g_per_cm3": 7.618, "youngs_modulus_gpa": 111.233, "mean_coordination": 6.0, "mean_bond_length_angstrom": 2.072, "formation_energy_ev_per_atom": -3.222, "bulk_modulus_gpa": 100.727, "shear_modulus_gpa": 42.263, "failures": [], "structure_from_the_learned_potential": {"cubic_cell_side_angstrom": 10.911, "positions_angstrom": {"O": [[7.306, 8.785, 3.3], [7.177, 1.132, 7.83], [5.439, 5.165, 10.779], [7.972, 7.397, 6.594], [7.007, 10.196, 5.863], [9.991, 7.048, 10.179], [7.241, 3.654, 9.063], [2.144, 7.137, 3.535], [4.521, 2.184, 8.044], [9.607, 7.745, 2.361], [4.997, 0.18, 2.525], [4.943, 10.76, 8.918], [7.445, 0.703, 3.161], [9.953, 6.171, 7.623], [10.568, 0.955, 7.866], [10.497, 3.918, 6.499], [10.778, 0.737, 10.38], [4.776, 9.786, 6.625], [10.336, 9.051, 8.384], [4.047, 3.983, 5.859], [1.049, 10.248, 4.928], [1.297, 6.796, 8.52], [2.229, 0.932, 9.332], [5.543, 7.351, 5.612], [6.017, 5.15, 7.049], [3.345, 8.726, 1.483], [7.504, 3.088, 1.901], [3.203, 4.962, 1.495], [9.757, 10.31, 2.976], [9.347, 8.824, 4.935], [9.467, 0.748, 5.358], [3.453, 3.011, 10.533], [3.326, 9.658, 4.027], [4.117, 5.165, 8.648], [3.54, 0.033, 0.386], [3.551, 0.887, 6.147], [1.405, 2.892, 1.367], [2.196, 9.08, 9.414], [4.893, 3.066, 2.512], [7.509, 8.926, 8.455], [7.742, 6.877, 0.845], [9.858, 1.633, 1.583], [5.112, 7.641, 8.247], [5.854, 1.982, 5.547], [10.469, 6.229, 4.548], [10.163, 4.422, 0.794], [2.682, 8.093, 6.298], [2.777, 1.393, 3.034], [1.537, 4.91, 9.973], [0.785, 6.81, 1.117], [1.655, 5.328, 6.338], [8.712, 9.9, 0.621], [4.934, 6.677, 2.56], [1.981, 4.153, 3.874], [0.283, 9.303, 10.786], [10.251, 3.457, 3.793], [3.067, 6.929, 10.73], [10.331, 3.762, 9.027], [1.915, 3.345, 8.04], [1.386, 2.169, 5.708], [6.588, 5.009, 4.185], [1.543, 10.458, 7.232], [5.729, 1.509, 0.23], [7.953, 3.55, 6.098], [5.983, 9.041, 0.58], [8.658, 5.316, 2.525], [7.65, 6.394, 9.173], [1.185, 10.269, 2.073]], "Ta": [[10.392, 10.692, 1.211], [3.08, 2.657, 6.754], [6.295, 5.17, 8.991], [8.312, 10.362, 4.399], [0.692, 10.412, 9.076], [2.922, 9.825, 5.875], [0.488, 5.019, 8.027], [9.748, 6.342, 1.095], [3.148, 10.518, 2.332], [3.394, 4.915, 10.361], [0.31, 0.689, 6.067], [5.657, 0.713, 6.963], [6.254, 3.9, 5.627], [0.418, 4.644, 4.979], [4.113, 1.204, 9.937], [3.193, 6.916, 2.069], [6.267, 8.437, 6.91], [9.389, 3.358, 2.151], [7.532, 8.676, 1.416], [1.151, 7.57, 10.207], [2.769, 3.204, 2.501], [6.082, 1.607, 2.063], [8.929, 7.672, 8.35]], "Y": [[0.318, 8.496, 3.734], [4.351, 8.855, 10.076], [8.291, 6.877, 4.44], [0.986, 2.672, 10.147], [8.846, 2.625, 7.818], [3.843, 6.283, 6.664], [6.343, 5.104, 1.951]]}}, "structure_relaxed_by_dft": {"cubic_cell_side_angstrom": 10.857, "positions_angstrom": {"O": [[7.288, 8.725, 3.334], [7.128, 1.117, 7.784], [5.387, 5.147, 10.726], [7.916, 7.354, 6.564], [6.934, 10.127, 5.838], [9.978, 7.004, 10.121], [7.187, 3.62, 9.052], [2.15, 7.094, 3.537], [4.484, 2.225, 8.031], [9.581, 7.697, 2.383], [5.013, 0.162, 2.483], [4.913, 10.723, 8.845], [7.42, 0.706, 3.163], [9.921, 6.177, 7.557], [10.536, 0.996, 7.838], [10.42, 3.874, 6.507], [10.687, 0.724, 10.327], [4.705, 9.729, 6.589], [10.275, 9.02, 8.36], [4.066, 3.997, 5.814], [1.056, 10.289, 4.864], [1.339, 6.773, 8.414], [2.203, 0.92, 9.307], [5.474, 7.308, 5.559], [6.024, 5.143, 7.001], [3.285, 8.689, 1.428], [7.492, 3.081, 1.873], [3.167, 4.956, 1.482], [9.706, 10.235, 2.978], [9.337, 8.771, 4.959], [9.388, 0.762, 5.358], [3.37, 2.986, 10.589], [3.34, 9.609, 3.998], [4.089, 5.068, 8.577], [3.552, 0.037, 0.373], [3.486, 0.916, 6.173], [1.279, 2.89, 1.434], [2.205, 9.034, 9.331], [4.884, 3.062, 2.487], [7.446, 8.891, 8.408], [7.727, 6.808, 0.858], [9.762, 1.584, 1.563], [5.055, 7.586, 8.197], [5.788, 1.966, 5.496], [10.474, 6.141, 4.544], [10.119, 4.388, 0.749], [2.577, 8.049, 6.208], [2.798, 1.395, 3.004], [1.498, 4.931, 9.929], [0.827, 6.762, 1.113], [1.702, 5.185, 6.344], [8.671, 9.799, 0.599], [4.945, 6.683, 2.497], [2.031, 4.145, 3.85], [0.328, 9.249, 10.748], [10.228, 3.37, 3.8], [3.084, 6.889, 10.648], [10.233, 3.77, 9.019], [1.866, 3.283, 8.072], [1.369, 2.264, 5.646], [6.583, 5.011, 4.145], [1.478, 10.41, 7.167], [5.707, 1.533, 0.194], [7.903, 3.49, 6.06], [5.959, 8.984, 0.598], [8.687, 5.274, 2.542], [7.614, 6.361, 9.146], [1.193, 10.266, 2.072]], "Ta": [[10.343, 10.61, 1.196], [3.039, 2.712, 6.733], [6.25, 5.142, 8.937], [8.279, 10.301, 4.38], [0.702, 10.376, 9.024], [2.881, 9.787, 5.831], [0.47, 4.995, 7.999], [9.748, 6.297, 1.101], [3.156, 10.475, 2.303], [3.374, 4.896, 10.304], [0.298, 0.754, 6.023], [5.607, 0.695, 6.919], [6.21, 3.89, 5.574], [0.442, 4.534, 4.968], [4.101, 1.236, 9.872], [3.178, 6.894, 2.054], [6.226, 8.389, 6.851], [9.382, 3.325, 2.139], [7.499, 8.604, 1.444], [1.169, 7.517, 10.119], [2.753, 3.198, 2.447], [6.073, 1.617, 2.036], [8.876, 7.645, 8.319]], "Y": [[0.339, 8.461, 3.761], [4.342, 8.836, 10.022], [8.304, 6.807, 4.433], [0.92, 2.672, 10.138], [8.784, 2.597, 7.806], [3.79, 6.275, 6.628], [6.35, 5.093, 1.93]]}}, "run_times": ["melt and quench on the learned potential PET-MAD-S 1.6, 6 runs (98 atoms): 3,336 to 4,563 s each on 4 vCPUs (Intel Xeon).", "r²SCAN+rVV10 relaxation in VASP, 6 runs (98 atoms): 467 to 918 s each on 16 vCPUs (AMD EPYC, Intel Xeon).", "r²SCAN response to a field in VASP, 4 runs (98 atoms): 1,255 to 2,391 s each on 16 vCPUs (AMD EPYC, Intel Xeon).", "r²SCAN+rVV10 force constants in VASP, 4 runs (98 atoms): 394 to 748 s each on 16 vCPUs (AMD EPYC, Intel Xeon).", "r²SCAN+rVV10 elastic constants in VASP, 6 runs (98 atoms): 728 to 3,315 s each on 16 vCPUs (AMD EPYC, Intel Xeon).", "HSE06 levels in VASP, 4 runs (98 atoms): 221 to 450 s each on 16 vCPUs (AMD EPYC, Intel Xeon).", "r²SCAN optical spectrum in VASP, 4 runs (98 atoms): 665 to 1,255 s each on 16 vCPUs (AMD EPYC, Intel Xeon)."]}